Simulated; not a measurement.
{"formula": "HgGa2Te2S2", "space_group": "C2", "property": "electric field gradients and quadrupole couplings", "method": {"name": "r²SCAN+rVV10", "program": "dft", "known_error": "These runs use's own PAW data, which differ from the ground state's."}, "notes": ["The gradients are for atoms at rest. Vzz is the tensor's principal value of largest size. A coupling is the size of eQVzz/h, for the isotope's tabulated quadrupole moment Q (Stone, IAEA, INDC(NDS)-0833, 2021). A site's number counts its element's sites in the structure's order.", "Spin–orbit coupling is left out, which can move the gradients at and beside Hg and Te. In our tests it moved some heavy elements' by next to nothing, and Bi's in Bi₂Se₃ by over half.", "We haven't compared a gradient at Hg with measurement, so the known error doesn't cover it.", "The remaining notes are on the crystal's structure and ground state.", "Without spin–orbit coupling, a narrow gap in r²SCAN+rVV10 of a compound of Sb, Te, Hg or Tl can be too wide as well as too narrow."], "values": {"sites": {"Hg": {"Vzz_1e21_V_per_m2": -15.8, "asymmetry": 0.09, "Vzz_axis": "at 74° to its shortest bond (to S)", "isotope": "201Hg", "quadrupole_coupling_size_MHz": 148, "highest_NQR_line_MHz": 74.2}, "Ga1": {"Vzz_1e21_V_per_m2": 2.35, "asymmetry": 0.44, "isotope": "69Ga", "quadrupole_coupling_size_MHz": 9.72, "highest_NQR_line_MHz": 5.02}, "Ga2": {"Vzz_1e21_V_per_m2": 1.98, "asymmetry": 0.72, "isotope": "69Ga", "quadrupole_coupling_size_MHz": 8.21, "highest_NQR_line_MHz": 4.44}, "Te": {"Vzz_1e21_V_per_m2": -23.5, "asymmetry": 0.31}, "S": {"Vzz_1e21_V_per_m2": -9.97, "asymmetry": 0.45, "isotope": "33S", "quadrupole_coupling_size_MHz": 16.7, "highest_NQR_line_MHz": 8.64}}}, "structure": {"cell": {"a": 8.17, "b": 10.771, "c": 5.843, "beta": 132.31}, "sites": [["Hg", "2a", 0, 0, 0], ["Ga", "2a", 0, 0.514, 0], ["Ga", "2b", 0, 0.7371, 0.5], ["Te", "4c", 0.2098, 0.359, 0.4662], ["S", "4c", 0.2147, 0.6367, 0.9699]], "relaxed_in": "r²SCAN+rVV10", "starting_structure": "a calculated one from the Open Quantum Materials Database"}, "ground_state": {"method": "r²SCAN+rVV10", "program": "dft", "energy_above_hull_meV_per_atom": 51, "magnetic_order": "none"}, "run_times": {"this_property": ["r²SCAN+rVV10 single point with electric field gradients (7 atoms, 200 k-points): 26 s on 4 vCPUs (Intel Xeon)."]}}